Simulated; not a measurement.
{"material": "AlN with B on 16.7% of the cation sites, with the dopants in quasi-random arrangement 3, stress-free", "series": ["AlN with 8 B on cation sites, in a cell of 48 formula units, stress-free: the dopants' arrangement changes", "AlN with 8 X on cation sites, in a cell of 48 formula units, with the dopants in quasi-random arrangement 3, stress-free: the element X changes", "AlN with n B on cation sites, in a cell of 48 formula units, with the dopants in quasi-random arrangement 3, stress-free: the number n changes"], "method": "Plane-wave PAW DFT in our DFT code, with static nuclei, in a neutral periodic cell of 48 formula units, Al40B8N48. Structures were searched with the learned potential PET-MAD, which also proposed the steps, and relaxed on r²SCAN+rVV10's forces at the k-point (¼, ¼, ¼). Values in r²SCAN, PBEsol and LDA are each relaxed again in that functional, on its own lattice, and HSE06's are single points on the r²SCAN+rVV10 structures. Energies, gaps and charges are taken on four k-points that include Γ, after a search for lower electronic states, which also tries spin in the main method, and in the others if the gap is narrow. A gap is between the last filled and the first empty level there, a defect's included. The smooth cutoff is centred at 570 eV, or 510 eV in HSE06. The cell's size and c/a are free, and it keeps its hexagonal shape. The cations are in one fixed quasi-random arrangement. Coordinations are Hoppe's effective ones, with their weighted bond lengths. The dopants' and vacancies' sites aren't searched again in the reversed state, so it can differ in energy. Uniform reversal is a climbing elastic band on which the columns of atoms along c are held in step. The atoms are otherwise free. A barrier is its top over the starting state. That top wasn't tested for a second unstable direction, so a lower way may lie beside it. The polarisation is half the charge that a reversal moves along c, by Berry phases. Those phases, and the images' and the reversed state's energies, are at (¼, ¼, ¼). The steepest slope is the field along c at which the band's own path would run downhill throughout. Nothing is relaxed in a field, so it only estimates the intrinsic coercive field. Real films switch by nuclei and moving walls, at lower fields. The free path holds no atoms, and its barrier depends on the cell's size. It was searched with PET-MAD, on which its way between the saddles rests. The other methods have only the saddle that is highest in the main one.", "known_errors": ["The checks against measurements give mean differences, for r²SCAN+rVV10 unless another method is named. Our marks were set beforehand. A value's is in brackets, and changes between compositions or stresses have to be within 50% of their size, with 80% going the right way.", "The polarisation, against the remanent one of AlScN, AlBN, AlYN, AlGdN, GaScN and ZnMgO films: 7% off on 15 values (mark 10%); the changes are 37% off; 6 of 6 go the right way. This met our marks.", "The steepest slope of a uniform reversal's energy against its polarisation, in stress-free cells, against alloy films' coercive fields: 4.0 times as large on 9 values (mark 50%). This missed our marks. In clamped AlScN it's 6 times. Films switch by nuclei and moving walls.", "That slope's relative changes, against those of coercive fields: the changes are 39% off; 12 of 14 go the right way. This met our marks.", "Barriers have no measured values. Other dopants weren't checked, nor the effects of vacancies.", "VASP's r²SCAN+rVV10 differs by 1% on 6 barriers (of 228 meV per formula unit on average).", "In undoped crystals, on 24 barriers (of 409 meV per formula unit on average), the differences from the RPA are 3% for r²SCAN+rVV10, 4% for r²SCAN, 8% for PBEsol, 4% for LDA and 2% for HSE06.", "The free path is searched twice, the second time harder, and the lower sound one is kept. ", "Our DFT code warns that the Berry phases' mesh is coarse, but 2×2×4 k-points changed 7 polarisations by 0.2% at most.", "Another quasi-random arrangement of the dopants changed 12 uniform barriers by 4% on average, and 19 meV per formula unit at most."], "starting_state": {"r²SCAN+rVV10": {"a_A": 3.022, "c_A": 4.833, "c_over_a": 1.6, "mean_u": 0.3812, "least_and_most_buckling_of_a_column_A": [0.46, 0.77], "volume_per_cation_site_A3": 19.11, "by_element": {"Al": {"coordination": 4.0, "bond_A": 1.876, "bader_charge_e": 2.5}, "B": {"coordination": 3.8, "bond_A": 1.651, "bader_charge_e": 2.18}, "N": {"coordination": 3.7, "bond_A": 1.815, "bader_charge_e": -2.45}}}, "gap_eV": {"r²SCAN+rVV10": 5.06, "HSE06": 5.84}}, "uniform_reversal": {"by the layered hexagonal structure": {"motion": "Each buckled layer flattens, and buckles the other way.", "barrier_meV_per_formula_unit": {"r²SCAN+rVV10": 335.1, "r²SCAN": 338.4, "PBEsol": 312.0, "LDA": 319.3, "HSE06": 337.2}, "polarisation_uC_per_cm2": {"r²SCAN+rVV10": 143.0, "r²SCAN": 142.7, "PBEsol": 141.8, "LDA": 144.1}, "steepest_slope_as_a_field_there_and_back_MV_per_cm": {"r²SCAN+rVV10": [33.7, 33.4], "r²SCAN": [33.9, 33.5], "PBEsol": [31.6, 31.2], "LDA": [32.8, 32.4]}, "reversed_state's_energy_meV_per_formula_unit": {"r²SCAN+rVV10": -1.0, "r²SCAN": -1.0, "PBEsol": -1.1, "LDA": -1.1}, "r²SCAN+rVV10": {"anions'_mean_travel_against_the_cations_A": 1.148, "effective_charge_of_an_anion_over_that_travel_e": -2.97, "images": {"charge_switched_uC_per_cm2": [0.0, 7.2, 17.6, 33.6, 59.1, 96.3, 142.8, 189.0, 226.3, 252.3, 268.0, 278.6, 286.0], "energy_meV_per_formula_unit": [0.0, 15.9, 56.9, 120.1, 209.4, 298.6, 335.7, 298.9, 209.3, 118.3, 57.0, 15.4, -1.0], "largest_force_left_eV_per_A": 0.04}}, "top": {"r²SCAN+rVV10": {"a_A": 3.126, "c_A": 4.434, "c_over_a": 1.419, "mean_u": 0.4997, "least_and_most_buckling_of_a_column_A": [0.0, 0.01], "volume_per_cation_site_A3": 18.75, "by_element": {"Al": {"coordination": 3.9, "bond_A": 1.89, "bader_charge_e": 2.52}, "B": {"coordination": 2.9, "bond_A": 1.552, "bader_charge_e": 2.23}, "N": {"coordination": 3.0, "bond_A": 1.764, "bader_charge_e": -2.47}}}, "gap_eV": {"r²SCAN+rVV10": 3.48, "HSE06": 4.21}}}}, "lowest_free_path_found": {"search": "PET-MAD relaxed 10 paths, towards 1 reversed state. The one that was kept, by its r²SCAN+rVV10 top, began as the route by the layered hexagonal structure, taken by single columns. It has 25 high summits in PET-MAD, of which r²SCAN+rVV10 refined 1.", "barrier_meV_per_formula_unit": {"r²SCAN+rVV10": 80.8, "r²SCAN": 77.4, "PBEsol": 77.2, "LDA": 80.7, "HSE06": 76.5}, "r²SCAN+rVV10": {"barrier_eV_per_cell": 3.88, "barrier_over_the_lowest_uniform_one": 0.24, "columns_at_the_top": {"under a fifth of the way": 11, "on their way": 1, "over four fifths of the way": 12}}, "top": {"r²SCAN+rVV10": {"a_A": 3.033, "c_A": 4.883, "c_over_a": 1.61, "mean_u": 0.5074, "least_and_most_buckling_of_a_column_A": [-0.8, 0.71], "volume_per_cation_site_A3": 19.46, "by_element": {"Al": {"coordination": 3.9, "bond_A": 1.873, "bader_charge_e": 2.5}, "B": {"coordination": 3.9, "bond_A": 1.644, "bader_charge_e": 2.2}, "N": {"coordination": 3.6, "bond_A": 1.808, "bader_charge_e": -2.45}}}, "gap_eV": {"r²SCAN+rVV10": 4.66, "HSE06": 5.42}}}, "changes": {"from": "AlN with B on 16.7% of the cation sites, stress-free", "the barrier to uniform reversal by the layered hexagonal structure, in meV per formula unit": {"r²SCAN+rVV10": 35.5, "r²SCAN": 37.9, "PBEsol": 28.9, "LDA": 27.8, "HSE06": 35.6, "methods_agree_on_the_sign": "yes"}, "the barrier on the lowest free path found, in meV per formula unit": {"r²SCAN+rVV10": -0.5, "r²SCAN": -0.3, "PBEsol": -1.9, "LDA": -2.2, "HSE06": -1.2, "methods_agree_on_the_sign": "too close to tell"}, "the polarisation that reverses by the layered hexagonal structure, in μC/cm²": {"r²SCAN+rVV10": -0.3, "r²SCAN": -0.3, "PBEsol": -0.4, "LDA": -0.4, "methods_agree_on_the_sign": "too close to tell"}}, "r²SCAN+rVV10_structure_at_the_top_by_the_layered_hexagonal_structure": {"cell_A": [[9.377, 0.0, 0.0], [0.0, 10.827, 0.0], [0.0, 0.0, 8.867]], "fractional_positions": {"Al": "0.9965 0.9983 0.9716; 0.1706 0.2534 0.9868; 0.0013 0.1664 0.2216; 0.1597 0.4243 0.2224; 0.0182 0.9987 0.4646; 0.1770 0.2439 0.4566; 0.0028 0.1670 0.7195; 0.1676 0.4177 0.7208; 0.9894 0.4964 0.9731; 0.1747 0.7505 0.9636; 0.9980 0.6674 0.2187; 0.9948 0.4983 0.4695; 0.1808 0.7571 0.4731; 0.0003 0.6668 0.7203; 0.1723 0.9181 0.7272; 0.3369 0.9888 0.9694; 0.5085 0.2380 0.9750; 0.3388 0.1493 0.2105; 0.5064 0.4113 0.2195; 0.4982 0.2399 0.4700; 0.3346 0.1621 0.7355; 0.4924 0.4145 0.7232; 0.3378 0.5158 0.9827; 0.4954 0.9098 0.2187; 0.3348 0.5136 0.4598; 0.3402 0.6709 0.7209; 0.5050 0.9196 0.7224; 0.8236 0.2412 0.9681; 0.6612 0.0021 0.4682; 0.8308 0.2534 0.4756; 0.6679 0.1588 0.7139; 0.8285 0.4156 0.7221; 0.6606 0.5032 0.9659; 0.8216 0.7565 0.9837; 0.6477 0.6651 0.2230; 0.8354 0.9257 0.2328; 0.6578 0.5029 0.4755; 0.8269 0.7498 0.4545; 0.6646 0.6708 0.7150; 0.8354 0.9165 0.7019", "B": "0.1793 0.9092 0.2095; 0.3373 0.9873 0.4740; 0.5096 0.7544 0.9446; 0.3364 0.6846 0.2192; 0.4890 0.7565 0.4939; 0.6690 0.9914 0.9667; 0.6644 0.1699 0.2315; 0.8195 0.4131 0.2207", "N": "0.0318 0.9807 0.2223; 0.1795 0.2522 0.2258; 0.0001 0.1684 0.4511; 0.1693 0.4190 0.4600; 0.0009 0.0015 0.7142; 0.1702 0.2494 0.7173; 0.0002 0.1678 0.9900; 0.1676 0.4240 0.9830; 0.9656 0.4802 0.2201; 0.1888 0.7621 0.2209; 0.0050 0.6693 0.4500; 0.1972 0.9274 0.4900; 0.0004 0.5012 0.7223; 0.1648 0.7478 0.7160; 0.9981 0.6684 0.9885; 0.1595 0.9140 0.9474; 0.3147 0.9792 0.1924; 0.5214 0.2323 0.2183; 0.3403 0.1317 0.4635; 0.4909 0.4112 0.4507; 0.3423 0.9985 0.7503; 0.4987 0.2494 0.7259; 0.3349 0.1632 0.9818; 0.4964 0.4120 0.9917; 0.3230 0.5382 0.2190; 0.4738 0.7403 0.2193; 0.3556 0.6804 0.4955; 0.4775 0.9071 0.4640; 0.3319 0.5014 0.7233; 0.5059 0.7575 0.7192; 0.3605 0.6872 0.9446; 0.5297 0.9069 0.9763; 0.6678 0.0278 0.2457; 0.8073 0.2586 0.2176; 0.6675 0.1705 0.4928; 0.8262 0.4205 0.4952; 0.6689 0.9927 0.6887; 0.8363 0.2455 0.7253; 0.6643 0.1311 0.9509; 0.8222 0.4127 0.9474; 0.6857 0.4908 0.2232; 0.8200 0.7532 0.2186; 0.6394 0.6814 0.4670; 0.8420 0.9178 0.4587; 0.6552 0.5031 0.7180; 0.8346 0.7492 0.7195; 0.6446 0.6759 0.9709; 0.8124 0.9290 0.9765"}}, "run_times": ["one route's r²SCAN+rVV10 relaxations and elastic bands in our DFT code, with starts and steps from PET-MAD (96 atoms): 456 s on 8 vCPUs (Intel Xeon).", "a search for paths with PET-MAD, and its r²SCAN+rVV10 saddles in our DFT code, 2 runs (96 atoms): 2,368 to 7,543 s each on 16 vCPUs (Intel Xeon 6975P-C, Intel Xeon Platinum 8488C).", "r²SCAN+rVV10 single points in our DFT code, with a search for lower electronic states and Bader charges (96 atoms): 145 s on 16 vCPUs (AMD EPYC).", "the phases, bands and saddle relaxed again in r²SCAN, in our DFT code, with steps from PET-MAD (96 atoms): 479 s on 8 vCPUs (Intel Xeon).", "r²SCAN single points in our DFT code, with a search for lower electronic states (96 atoms): 46 s on 16 vCPUs (AMD EPYC).", "the phases, bands and saddle relaxed again in PBEsol, in our DFT code, with steps from PET-MAD (96 atoms): 573 s on 8 vCPUs (AMD EPYC).", "PBEsol single points in our DFT code, with a search for lower electronic states (96 atoms): 35 s on 16 vCPUs (Intel Xeon).", "the phases, bands and saddle relaxed again in LDA, in our DFT code, with steps from PET-MAD (96 atoms): 782 s on 8 vCPUs (Intel Xeon).", "LDA single points in our DFT code, with a search for lower electronic states (96 atoms): 54 s on 16 vCPUs (Intel Xeon).", "HSE06 single points in our DFT code, with a search for lower electronic states (96 atoms): 896 s on 16 vCPUs (Intel Xeon).", "r²SCAN+rVV10 single points in our DFT code, with a search for lower electronic states and Berry phases (96 atoms): 60 s on 16 vCPUs (AMD EPYC).", "r²SCAN single points in our DFT code, with a search for lower electronic states and Berry phases (96 atoms): 207 s on 16 vCPUs (Intel Xeon).", "PBEsol single points in our DFT code, with a search for lower electronic states and Berry phases (96 atoms): 75 s on 16 vCPUs (AMD EPYC).", "LDA single points in our DFT code, with a search for lower electronic states and Berry phases (96 atoms): 46 s on 16 vCPUs (Intel Xeon)."]}